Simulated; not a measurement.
{"step": "CH3CHCH2* → CH2CHCH2* + H*", "face": "Pt(111)", "about": "Part of a network of reactions for the thermal atomic layer deposition of Pt on itself. The slab was cut from the crystal at rev-vdW-DF2's lattice (a = 3.954 Å), and is 6.8 Å thick, with its lowest 50% of atoms held. In rev-vdW-DF2's tests of this slab with Cl, CO and an adatom, a finer k-mesh than the energies' moved an energy of adsorption by up to 0.02 eV (1.5%), a wider cell (where the site was the same) by 0.03 eV (1.7%), and more held layers by 0.04 eV (2.7%), where the percentages are of those energies' mean size.", "method": "Plane-wave PAW DFT in our DFT code. rev-vdW-DF2 made the structures and vibrations, from starts that learned potentials proposed, and r²SCAN+rVV10, optB88-vdW and RPBE are single points on those structures. optB88-vdW is close kin to rev-vdW-DF2, so their agreement shows little, and RPBE has no dispersion, so it binds large fragments too weakly. A star marks what is adsorbed. Each fragment is alone in its cell on a clean face, where a film that grows is crowded and rough. Energies are electronic, with no zero-point energy unless they say so. The slab is Pt76, with its lowest 38 atoms held, in a cell of 1.29 nm² by 25 Å, with a dipole correction. Its k-mesh is 2×2 shifted for structures and 3×3 shifted for energies, which are extrapolated from a Gaussian smearing of 0.2 eV. Each energy had a search for lower electronic states. rev-vdW-DF2's also tested for a magnet, and the other methods have spin only where it found one. Wavenumbers are with the slab held still, so by the reduced mass the stretch of a bond to one of its atoms is too low, by up to about half where that atom is much the lighter. Reactants and products are each at their lowest found, and apart, from runs that aren't among those timed here. Free molecules and solids were relaxed in rev-vdW-DF2 too, in cells and meshes of their own, and each method has one cutoff for them and the slab. Atoms count as bonded within 1.22 times the sum of their covalent radii plus 0.1 Å, and hollows of different stacking aren't told apart.", "search": "The learned potential PET-MAD began 18 scans and 40 guesses with the bonds half made, and refined the lowest, which it also tried at 24 other places. Another learned potential climbed from 32 copies of the lowest tops. DFT tried 3 of the lowest paths, and a lower one may exist. Moves between sites and conformers are taken to be faster than the step. One calculator jumped between all these structures, which is the likely cause of any warning on its trajectory's energy.", "known_errors": ["Against 15 barriers of small molecules on Ru, Rh, Ir and NiAl, derived from measurements (three are those of functionals that match molecular beams, one of them RPBE), the mean absolute error was 0.41 eV (46% of the mean size) in rev-vdW-DF2, 0.50 (55%) in r²SCAN+rVV10, 0.35 (39%) in optB88-vdW and 0.16 (18%) in RPBE. On average rev-vdW-DF2 put the 7 from the gas 0.56 eV (77%) too low, the 5 splittings on the surface 0.29 eV (31%) too low and the 3 recombinations 0.28 eV (22%) too high. In rev-vdW-DF2, 29 differences between them of over 0.2 eV (0.87 on average) were 58% off, and 86% had the right sign. So rev-vdW-DF2 missed our pass mark (0.2 eV and 25%, with differences under 50% off and 85% right in sign). RPBE met it. Trends between faces are barely tested. No measured case had a halogen, a precursor or a large ligand, or was on Mo or a silicide.", "A random 162 steps were searched again on PET-MAD alone, about three times as hard and from another seed. In rev-vdW-DF2 its top was over 0.1 eV lower (about 14% of a typical barrier) in 24, and that much higher in 11. Only 10 of the lower ones were converged saddles that lead to the products, and those were at most 0.5 eV lower.", "As a test of the program alone, VASP made r²SCAN+rVV10 single points on the same structures for 1099 steps of smaller fragments without spin. Its barriers differed from our DFT code's by a mean 0.004 eV (0.6% of their mean size), and by at most 0.03."], "outcome": "The top is a saddle that was converged on DFT's forces, with a negative curvature along its mode. DFT relaxations from its two sides gave the structures before and after it. Those could stop at 0.05 eV/Å, so either may be a shelf and no true minimum.", "top_above_the_reactants_eV": {"rev-vdW-DF2": 0.75, "r²SCAN+rVV10": 0.69, "optB88-vdW": 0.88, "RPBE": 0.98, "range": "0.29 eV, 35% of their mean size (0.19 eV without RPBE)"}, "top_above_the_free_molecule_eV": {"rev-vdW-DF2": -0.75, "r²SCAN+rVV10": -1.1, "optB88-vdW": -0.6, "RPBE": 0.47, "range": "1.57 eV, 215% of their mean size (0.50 eV without RPBE)", "signs": "differ, but only by RPBE's"}, "reaction_energy_eV": {"rev-vdW-DF2": -0.16, "r²SCAN+rVV10": -0.29, "optB88-vdW": -0.04, "RPBE": 0.09, "range": "0.38 eV, 262% of their mean size (0.25 eV without RPBE)", "signs": "differ, but only by RPBE's"}, "rates": {"about": "By transition-state theory, at kT/h over the highest in free energy of the top and the two sides, with no tunnelling, diffusion or count of equivalent paths. Where two fragments meet, a constant is per site, and is to be multiplied by both coverages. The adsorbate's atoms vibrate harmonically on a rigid slab, with imaginary modes and those under 50 cm⁻¹ raised to that, which understates the entropy of what is loosely bound.", "°C": [200, 300, 400], "forward": {"rev-vdW-DF2_zero_point_change_to_the_top_eV": -0.14, "rev-vdW-DF2_prefactor_over_the_top_at_300_°C_per_s": "1.9e+12", "log10_rate_constant_per_s": {"rev-vdW-DF2": [5.8, 6.9, 7.8], "r²SCAN+rVV10": [6.3, 7.4, 8.2], "optB88-vdW": [4.4, 5.8, 6.8], "RPBE": [3.3, 4.9, 6.0], "range": [3.0, 2.5, 2.2], "range_without_RPBE": [1.9, 1.6, 1.4]}}, "backward": {"rev-vdW-DF2_zero_point_change_to_the_top_eV": 0.02, "rev-vdW-DF2_prefactor_over_the_top_at_300_°C_per_s": "1.1e+13", "log10_rate_constant_per_s": {"rev-vdW-DF2": [3.1, 4.9, 6.1], "r²SCAN+rVV10": [2.3, 4.2, 5.6], "optB88-vdW": [3.0, 4.8, 6.1], "RPBE": [3.3, 5.1, 6.3], "range": [1.0, 0.9, 0.7], "range_without_RPBE": [0.8, 0.7, 0.5]}}, "from_the_gas": {"about": "Of an ideal gas that is trapped at every collision, and then either leaves or takes this step, on 15 sites a nm².", "collisions_per_site_and_s_at_10_Pa": [12000.0, 11000.0, 10000.0], "log10_chance_per_collision": {"rev-vdW-DF2": [0.0, 0.0, -0.1], "r²SCAN+rVV10": [0.0, 0.0, 0.0], "optB88-vdW": [0.0, -0.1, -0.4], "RPBE": [-9.7, -8.9, -8.3], "range": [9.7, 8.9, 8.3], "range_without_RPBE": [0.0, 0.1, 0.4]}}}, "in_rev-vdW-DF2": {"apart": {"CH3CHCH2*": "C to 1 Pt (×2)", "CH2CHCH2*": "C to 1 Pt (×3)", "H*": "H to 3 Pt"}, "along_the_path": {"before": {"eV_against_the_top_on_the_structures_mesh": -0.75, "parting_C6–H7_Å": 1.1, "bonded": "C to 1 Pt (×2)"}, "top": {"eV_against_the_top_on_the_structures_mesh": 0.0, "parting_C6–H7_Å": 1.53, "bonded": "C to 1 Pt (×3); H to 1 Pt"}, "after": {"eV_against_the_top_on_the_structures_mesh": -0.8, "parting_C6–H7_Å": 2.77, "bonded": "C to 1 Pt (×3); H to 3 Pt"}}, "at_the_top": {"bonds_to_the_slab_Å": {"C1–Pt(s)": [2.09], "C4–Pt(s)": [2.14], "C6–Pt(s)": [2.26], "H7–Pt(s)": [1.61]}, "own_bonds_Å": {"C1–H2": 1.1, "C1–H3": 1.1, "C1–C4": 1.49, "C4–H5": 1.1, "C4–C6": 1.49, "C6–H8": 1.09, "C6–H9": 1.11}, "bader_charge_e": 0.19, "bader_charges_e": {"C1": -0.06, "H2": 0.04, "H3": 0.03, "C4": -0.03, "H5": 0.07, "C6": -0.08, "H7": 0.09, "H8": 0.06, "H9": 0.05}, "work_function_eV": {"clean": 5.95, "with_it": 5.12}, "d_band_centre_of_the_bonded_atoms_when_clean_eV": -2.18, "largest_move_of_a_slab_atom_Å": 0.18, "wavenumbers_cm-1": "808i 141 171 193 270 391 431 501 555 728 822 841 899 1012 1033 1043 1134 1155 1259 1389 1415 2056 2909 2926 2945 3033 3048", "structure_Å": "C1 0.00 0.00 2.13; H2 -1.04 -0.11 2.46; H3 0.51 0.83 2.65; C4 0.77 -1.27 2.09; H5 0.35 -2.11 2.68; C6 2.24 -1.09 2.29; H7 3.12 -0.03 1.60; H8 2.82 -2.00 2.45; H9 2.45 -0.36 3.10; Pt(s) 0.00 0.60 0.12; Pt(s) 0.42 -2.15 0.17; Pt(s) 2.72 -0.57 0.14"}}, "notes": ["No barrier was sought between the gas and its adsorbed state."], "run_times": ["a search for a fragment's poses with the learned potential PET-MAD (85 atoms): 558 s on 16 vCPUs (Intel Xeon).", "a search for a step's saddles with the learned potential PET-MAD (85 atoms): 1,149 s on 16 vCPUs (Intel Xeon).", "rev-vdW-DF2 search for a saddle and its ends in our DFT code, with the learned potential PET-MAD choosing the steps (85 atoms): 1,636 s on 16 vCPUs (AMD EPYC).", "rev-vdW-DF2 relaxation of a slab in our DFT code (76 atoms): 85 s on 16 vCPUs (Intel Xeon).", "rev-vdW-DF2 single point on a slab in our DFT code, with a search for lower electronic states, 3 runs (76 to 85 atoms): 26 to 643 s each on 16 vCPUs (AMD EPYC, Intel Xeon).", "r²SCAN+rVV10 single point on a slab in our DFT code, with a search for lower electronic states, 2 runs (76 to 85 atoms): 201 to 560 s each on 16 vCPUs (AMD EPYC, Intel Xeon).", "optB88-vdW single point on a slab in our DFT code, with a search for lower electronic states, 2 runs (76 to 85 atoms): 78 to 106 s each on 16 vCPUs (AMD EPYC).", "RPBE single point on a slab in our DFT code, with a search for lower electronic states, 2 runs (76 to 85 atoms): 69 to 88 s each on 16 vCPUs (AMD EPYC, Intel Xeon).", "searches for saddles and their ends with a learned potential, and not DFT (85 atoms): 13 s on one shared H100.", "rev-vdW-DF2 force constants of an adsorbate by finite differences in our DFT code, 2 runs (85 atoms): 972 to 1,937 s each on 16 vCPUs (AMD EPYC, Intel Xeon)."]}